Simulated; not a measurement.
{"fragment": "Ru(dmbd)(CO)3", "formula": "RuC9H10O3", "covered_by": "H*, 16 in the cell, or 10.1 a nm²", "abbreviations": {"dmbd": "2,3-dimethylbutadiene, C6H10"}, "face": "Ru(0001)", "about": "Part of a network of reactions for the thermal atomic layer deposition of Ru on itself. The slab was cut from the crystal at rev-vdW-DF2's lattice (a = 2.711, c = 4.276 Å), and is 6.4 Å thick, with its lowest 50% of atoms held. In rev-vdW-DF2's tests of this slab with Cl, CO and an adatom, a finer k-mesh than the energies' moved an energy of adsorption by up to 0.01 eV (0.5%), a wider cell (where the site was the same) by 0.01 eV (0.6%), and more held layers by 0.07 eV (3.3%), where the percentages are of those energies' mean size.", "method": "Plane-wave PAW DFT in our DFT code. rev-vdW-DF2 made the structures and vibrations, from starts that learned potentials proposed, and r²SCAN+rVV10, optB88-vdW and RPBE are single points on those structures. optB88-vdW is close kin to rev-vdW-DF2, so their agreement shows little. RPBE has no dispersion, so it binds large fragments too weakly, to the slab and to each other. A star marks what is adsorbed. Energies are electronic, with no zero-point energy unless they say so. PET-MAD ran with D3 dispersion. The slab is Ru100, with its lowest 50 atoms held, in a cell of 1.59 nm² by 27.5 Å, with a dipole correction. Its k-mesh is 2×2 shifted for structures and 3×3 shifted for energies, which are extrapolated from a Gaussian smearing of 0.2 eV. Each energy had a search for lower electronic states. rev-vdW-DF2's also tested for a magnet, and the other methods have spin only where it found one. In a bond or a structure the slab's atoms are marked (s) and the layer's (l), and z is from the slab's highest atom under the layer alone. Atoms count as bonded within 1.22 times the sum of their covalent radii plus 0.1 Å, and hollows of different stacking aren't told apart. Wavenumbers are with the slab held still, so by the reduced mass the stretch of a bond to one of its atoms is too low, by up to about half where that atom is much the lighter. The layer is held still too, so the stretch of a heavy atom's bond to one of its light atoms can be several times too low. The layer's copies are spectators, and whatever the equation names is added to them. Every structure has that same count, which stay whole on the slab but are arranged anew, and its energy is taken against the layer alone, as its own search arranged it, which needn't be the lowest way. What is added can squeeze the spectators into the rest of a small cell, which can cost more than on a wide face at this coverage. Only a metal atom that is added, bare or in a complex, may bond to spectators, and not if one of its ligands is their like. Any other bond to one counts as another species, and so as another step. Whether such a layer would form, or last at a process's temperature, isn't tested here.", "the_layer_alone_in_rev-vdW-DF2": {"copies_by_their_bonds": {"H to 3 Ru": 16}}, "known_errors": ["Against 9 binding energies of H, O and small molecules on Ru, Rh and Ir, derived from measurements, the mean absolute error was 0.33 eV (29% of the mean size) in rev-vdW-DF2, 0.49 (43%) in r²SCAN+rVV10, 0.33 (29%) in optB88-vdW and 0.29 (25%) in RPBE. In rev-vdW-DF2, all of them were too strong. RPBE's error is mostly that of NH₃ and two alkanes, which it binds too weakly or not at all. In rev-vdW-DF2, 7 differences between them of over 0.2 eV (0.61 on average) were 25% off, and 100% had the right sign. So rev-vdW-DF2 missed our pass mark (0.2 eV and 25%, with differences under 50% off and 85% right in sign). Trends between faces are barely tested. No measured case had a halogen, a precursor or a large ligand, or was on Mo or a compound.", "In all 26 whole reactions that were checked against tabulated enthalpies (of metal halides, carbonyls and RuO₄), all four methods put the way from the gaseous precursor to the film too far uphill, by a mean 1.6 to 1.9 eV a molecule (47% to 57% of the mean size). Their spread doesn't show this error, and how it's shared among the steps is unknown.", "That check is of clean faces. Among spectators only two values were checked, water's binding among O on Ru and CO's barrier to burning among O on Rh (with 0.44 of a layer, against the measured 0.5), and the mean absolute error was 0.18 eV (20% of the mean size) in rev-vdW-DF2, 0.33 (37%) in r²SCAN+rVV10, 0.18 (21%) in optB88-vdW and 0.27 (30%) in RPBE. These are too few for a pass.", "A lower arrangement may exist. A fragment that is no step's reactant has seldom had such a start.", "Of 161 random states and tops on covered faces, a search twice as long from another seed found one lower by over 0.1 eV for 29 (18%), by 1.12 eV at most, and only a higher one for 25. It found one for 1 of the 2 that had none.", "In 14 random cases with no spin in the narrower cells, VASP's r²SCAN+rVV10 gave the saddles' heights over their two ends within 0.008 eV of this program's on average (1.0% of their mean size), and 0.04 eV at worst."], "search": "The learned potential PET-MAD relaxed 56 starts, and then 32 changes to the lowest. The starts brought the free molecule down onto the layer or into a hole in it, or took its poses from the clean face, so a lower form may lie behind a barrier. Some were set aside, as it broke up (1 start). Another learned potential relaxed the lowest again. DFT relaxed 6 of the proposed structures.", "reaction": "Ru(dmbd)(CO)3(g) → Ru(dmbd)(CO)3*", "its_energy_eV": {"covered": {"rev-vdW-DF2": -3.12, "r²SCAN+rVV10": -3.64, "optB88-vdW": -3.04, "RPBE": -0.27, "range": "3.37 eV, 134% of their mean size (0.60 eV without RPBE)", "signs": "agree"}, "clean": {"rev-vdW-DF2": -3.77, "r²SCAN+rVV10": -4.39, "optB88-vdW": -3.63, "RPBE": -0.92}}, "rise_from_the_clean_face_eV": {"rev-vdW-DF2": 0.64, "r²SCAN+rVV10": 0.75, "optB88-vdW": 0.59, "RPBE": 0.65, "range": "0.16 eV, 24% of their mean size (0.16 eV without RPBE)", "signs": "agree"}, "entrance": "PET-MAD pressed the molecule through the layer onto the slab and lifted it off in several ways, and DFT relaxed only the highest point of the lowest one or two, with the height of its centre held and springs that keep its bonds from stretching far, which can raise it. A point whose layer then moved by over 0.8 Å is passed over, so the easiest way in may be lower. It lay 2.0 Å from the slab, and at -0.76 eV against the free molecule in rev-vdW-DF2. So no clear barrier over the gas was seen, but the potential may hide one further in. In rev-vdW-DF2 it takes 1.0 eV/Å to hold it there, so it's on a steep slope, and the top lies elsewhere. The layer moved by up to 0.4 Å in that relaxation, so a point further in may lie higher.", "in_rev-vdW-DF2": {"bonded": "Ru to 3 Ru; C to 1 Ru (×3); C to 3 Ru", "bonded_on_the_clean_face": "Ru to 3 Ru; C to 1 Ru (×2); C to 3 Ru; C to 2 Ru; O to 1 Ru", "bonds_to_the_slab_Å": {"Ru1–Ru(s)": [2.59, 2.69, 2.85], "C11–Ru(s)": [2.24], "C18–Ru(s)": [2.04, 2.08, 2.1], "C20–Ru(s)": [2.1], "C22–Ru(s)": [2.13]}, "own_bonds_Å": {"Ru1–C2": 2.25, "Ru1–C5": 2.25, "C2–C5": 1.41, "C5–C6": 1.51, "Ru1–C10": 2.32, "C5–C10": 1.45, "C10–C11": 1.47, "C10–C14": 1.51, "Ru1–O19": 2.28, "C18–O19": 1.24, "Ru1–C20": 1.95, "C20–O21": 1.19, "Ru1–C22": 2.05, "C22–O23": 1.18}, "bader_charge_e": -0.82, "bader_charges_e": {"Ru1": 0.67, "C2": -0.13, "C5": -0.05, "C6": 0.04, "C10": -0.09, "C11": -0.17, "C14": 0.03, "C18": 0.42, "O19": -1.08, "C20": 0.71, "O21": -1.11, "C22": 0.78, "O23": -1.09}, "work_function_eV": {"the_layer_alone": 5.28, "with_it": 4.89}, "wavenumbers_cm-1": "58 60 72 78 93 111 160 167 183 188 207 230 238 255 268 275 286 304 327 332 343 381 388 405 407 425 428 454 459 479 483 514 567 585 708 749 870 898 922 965 986 996 1011 1027 1164 1196 1313 1346 1362 1367 1379 1407 1420 1432 1444 1450 1473 1718 1813 2885 2903 2942 2942 3001 3017 3054 3057 3073 3141", "to_the_nearest_spectators_Å": ["H17–H(l) 2.36", "H12–H(l) 2.40", "O21–H(l) 2.44"], "structure_Å": "Ru1 0.00 0.00 2.17; C2 0.02 -0.08 4.42; H3 -0.69 0.51 5.00; H4 1.07 0.19 4.56; C5 -0.38 -1.35 3.94; C6 -1.72 -1.92 4.34; H7 -2.29 -2.36 3.52; H8 -2.35 -1.16 4.83; H9 -1.52 -2.72 5.08; C10 0.51 -2.08 3.06; C11 0.01 -3.18 2.22; H12 0.66 -4.06 2.30; H13 -1.03 -3.48 2.42; C14 1.98 -2.19 3.40; H15 2.12 -3.16 3.92; H16 2.36 -1.39 4.03; H17 2.60 -2.24 2.49; C18 2.52 0.36 1.33; O19 2.20 0.45 2.53; C20 -1.95 -0.09 2.04; O21 -2.95 0.03 2.68; C22 -0.15 2.04 2.20; O23 -0.18 2.91 3.00; Ru(s) 1.19 -0.43 -0.09; Ru(s) -0.18 1.92 0.08; Ru(s) -1.54 -0.44 0.02; Ru(s) -0.14 -2.78 0.03; Ru(s) 3.89 -0.41 0.02; Ru(s) 2.55 1.95 -0.02; H(l) 3.90 -3.57 1.03; H(l) -0.18 -5.91 1.01; H(l) -4.26 1.19 0.99"}, "doubts": ["Some of these results are doubtful; see the notes after them."], "notes_on_the_results": {"doubts": ["Ru(dmbd)(CO)3* has a ligand that touches its Ru only by another atom than the usual C, which is 2.68 Å away.", "Ru(dmbd)(CO)3* on the clean face has a ligand that touches its Ru only by another atom than the usual C, which is 2.70 Å away.", "In rev-vdW-DF2 1 of 4 starts of Ru(dmbd)(CO)3* on the clean face didn't stay as they were. The lowest of those became Ru(dmbd)(CO)2* + CO*, 0.15 eV above the given state, which may be short-lived."]}, "run_times": ["a search for a fragment's layers with the learned potential PET-MAD (138 atoms): 2,236 s on 16 vCPUs (AMD EPYC).", "anneals by molecular dynamics, and relaxations with a learned potential, and not DFT (116 atoms): 110 s on one shared H100.", "relaxations with a learned potential, and not DFT, 2 runs (116 to 139 atoms): 1 to 4 s each on one shared H100.", "rev-vdW-DF2 relaxation of a slab in our DFT code, 11 runs (116 to 139 atoms): 65 to 2,487 s each on 16 vCPUs (AMD EPYC, Intel Xeon).", "rev-vdW-DF2 single point on a slab in our DFT code, with a search for lower electronic states, 6 runs (116 to 139 atoms): 39 to 995 s each on 16 vCPUs (AMD EPYC).", "a search for a fragment's poses with the learned potential PET-MAD (123 atoms): 978 s on 16 vCPUs (AMD EPYC).", "a search for a fragment's poses among spectators with the learned potential PET-MAD, 2 runs (139 atoms): 1,058 to 1,378 s each on 16 vCPUs (AMD EPYC, Intel Xeon).", "r²SCAN+rVV10 single point on a slab in our DFT code, with a search for lower electronic states, 3 runs (116 to 139 atoms): 326 to 485 s each on 16 vCPUs (AMD EPYC).", "optB88-vdW single point on a slab in our DFT code, with a search for lower electronic states, 3 runs (116 to 139 atoms): 114 to 132 s each on 16 vCPUs (AMD EPYC).", "RPBE single point on a slab in our DFT code, with a search for lower electronic states, 3 runs (116 to 139 atoms): 71 to 148 s each on 16 vCPUs (AMD EPYC).", "rev-vdW-DF2 force constants of an adsorbate by finite differences in our DFT code, 4 runs (139 atoms): 1,472 to 3,427 s each on 16 vCPUs (AMD EPYC, Intel Xeon).", "rev-vdW-DF2 relaxation with a molecule's height held in our DFT code, with the learned potential PET-MAD choosing the steps, 2 runs (139 atoms): 289 to 804 s each on 16 vCPUs (AMD EPYC)."]}